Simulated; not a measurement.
{"formula": "Na2Dy2B2TeO10", "space_group": "P2_1/c", "property": "lattice thermal conductivity", "of": {"temperature_K": 300}, "method": {"name": "the phonons' Boltzmann equation with three-phonon, four-phonon and isotope scattering, and wave-like tunnelling between branches, on forces from r²SCAN", "program": "Our DFT code, phono3py 4.13 and FourPhonon 1.3, with our own scripts for the force constants", "known_error": "In our test of r²SCAN near 300 K on 44 crystals that are bonded in three dimensions, it lay typically 13% above single crystals' measured values and 50% above polycrystals', and one in ten was off by a factor of 2."}, "notes": ["The crystal is taken as perfectly ordered, and any mixing of its elements on one kind of site, as in a solid solution, would usually lower the conductivity, and greatly if their masses differ widely.", "The conductivity is a mean over directions, for the perfect lattice as it is at 0 K, whether or not that survives to this temperature.", "The force constants were fitted to the forces in 70 randomly displaced supercells, with Born charges found by perturbation theory in our DFT code with r²SCAN.", "The strongest bonds set the cubic forces' share, which says little of a loosely held atom.", "The carriers' medians are weighted by the heat that each mode carries, and that of the free path needn't be the product of the other two. These medians follow whichever modes still carry the heat, so more scattering can raise them.", "Branches are counted from the lowest at each wavevector.", "The phonons' mesh has 175 wavevectors, and a listed mode's share of the heat is that of all its equivalent wavevectors together. The modes nearest Γ also stand for the longer waves that the mesh misses, so their shares, and those of the lowest frequencies, depend on the mesh.", "Tunnelling between branches is in the conductivity, and is left out of the shares of the heat and of the medians.", "The 4f levels of Dy, which scatter phonons and hold heat in a real crystal, are left out.", "Wavevectors q are in the reciprocal axes of the conventional cell.", "Our tests of these vibrations against measurement had no crystal with a partly filled 4f shell in the core.", "The values leave out spin–orbit coupling.", "The remaining notes are on the crystal's structure and ground state.", "Dy is calculated as trivalent, with its 4f electrons held in the core, so their moment and levels are left out. Its PAW file is pslibrary's, regenerated with an added f projector that was set by agreement with VASP.", "The gap in r²SCAN is usually too narrow, but the 4f levels that are left out, above all Pr's and Tb's, can really lie inside a wide gap, and make the real one narrower still.", "The ground state's values with spin–orbit coupling are our DFT code's without it, plus the changes that VASP finds in r²SCAN, since our DFT code can't add it with our PAW files that hold 4f electrons in the core."], "structure": {"cell": {"a": 6.29, "b": 9.949, "c": 6.735, "beta": 103.93}, "sites": [["Na", "4e", 0.412, 0.11, 0.832], ["Dy", "4e", 0.1261, 0.6672, 0.0224], ["B", "4e", 0.337, 0.0997, 0.3708], ["Te", "2a", 0, 0, 0], ["O", "4e", 0.0089, 0.1493, 0.8235], ["O", "4e", 0.1589, 0.6162, 0.3636], ["O", "4e", 0.2005, 0.0605, 0.4903], ["O", "4e", 0.2914, 0.0591, 0.1631], ["O", "4e", 0.4825, 0.6745, 0.0587]], "relaxed_in": "r²SCAN", "starting_structure": "a calculated one from the Materials Project"}, "values": {"conductivity_W_per_m_K": 3.3, "conductivity_by_axis_W_per_m_K": {"a": 2.5, "b": 3.5, "c": 3.9}, "principal_conductivities_W_per_m_K": [2.3, 3.5, 4.0], "isotopically_pure_conductivity_W_per_m_K": 3.3, "conductivity_in_100_nm_grains_W_per_m_K": 2.3, "conductivity_by_axis_within_one_100_nm_grain_W_per_m_K": {"a": 1.9, "b": 2.3, "c": 2.9}, "frequency_below_which_heat_is_carried_in_100_nm_grains_cm-1": {"50%": 63, "90%": 205}, "percent_of_heat_by_the_lowest_three_branches_in_100_nm_grains": 68, "lattice_thermal_diffusivity_mm2_per_s": 1.3, "isochoric_heat_capacity_MJ_per_m3_K": 2.42, "heat_carriers": {"median_free_path_nm": 32, "median_speed_km_per_s": 2.7, "median_lifetime_ps": 9.8, "percent_of_heat_capacity_that_carries_half_the_heat": 0.52}, "frequency_below_which_heat_is_carried_cm-1": {"50%": 55, "90%": 145}, "percent_of_heat_by_frequency_cm-1": {"0 to 50": 46, "50 to 100": 39, "100 to 150": 5, "150 to 200": 3, "200 to 250": 1, "250 to 300": 1, "300 to 350": 1, "350 to 400": 1, "over 400": 5}, "percent_of_heat_by_branch": {"1": 29, "2": 26, "3": 22, "4": 5, "5": 3, "6": 1, "7 to 102": 15}, "modes_that_carry_the_most_heat": [{"branch": 3, "at": "q = (0, 1/5, 0)", "equivalent_wavevectors": 2, "frequency_cm-1": 39, "speed_km_per_s": 5.6, "lifetime_ps": 32, "percent_of_heat": 5.5}, {"branch": 1, "at": "q = (0, 1/5, 0)", "equivalent_wavevectors": 2, "frequency_cm-1": 19, "speed_km_per_s": 2.8, "lifetime_ps": 100, "percent_of_heat": 4.4}, {"branch": 3, "at": "q = (0, 0, 1/5)", "equivalent_wavevectors": 2, "frequency_cm-1": 62, "speed_km_per_s": 5.9, "lifetime_ps": 12, "percent_of_heat": 3.8}, {"branch": 3, "at": "q = (1/7, 0, −1/5)", "equivalent_wavevectors": 2, "frequency_cm-1": 69, "speed_km_per_s": 5.9, "lifetime_ps": 9.8, "percent_of_heat": 2.8}, {"branch": 1, "at": "q = (1/7, 0, −1/5)", "equivalent_wavevectors": 2, "frequency_cm-1": 32, "speed_km_per_s": 2.9, "lifetime_ps": 40, "percent_of_heat": 2.7}, {"branch": 2, "at": "q = (1/7, 0, 0)", "equivalent_wavevectors": 2, "frequency_cm-1": 24, "speed_km_per_s": 2.8, "lifetime_ps": 46, "percent_of_heat": 2.5}, {"branch": 1, "at": "q = (1/7, 1/5, 0)", "equivalent_wavevectors": 4, "frequency_cm-1": 25, "speed_km_per_s": 2.5, "lifetime_ps": 34, "percent_of_heat": 2.5}, {"branch": 2, "at": "q = (0, 1/5, 1/5)", "equivalent_wavevectors": 4, "frequency_cm-1": 43, "speed_km_per_s": 3.3, "lifetime_ps": 16, "percent_of_heat": 2.4}], "heat_capacity_weighted_anharmonic_linewidth_percent_of_frequency": 2.5, "cubic_forces_at_classical_thermal_displacements_percent_of_harmonic": 14, "four_phonon_percent_of_heat_carrying_phonons_scattering": 10, "tunnelling_percent_of_conductivity": 11}, "ground_state": {"method": "r²SCAN", "program": "our DFT code", "energy_above_hull_meV_per_atom": 0, "magnetic_order_without_4f_moments": "none"}, "notes_on_the_results": {"notes": ["The direction of the lowest principal value lies 8° from the normal to b and c.", "The conductivity would be 11% higher without four-phonon scattering, and unchanged in the relaxation-time approximation.", "Our own correction for the longest sound waves, which phono3py's mesh samples poorly, gives 17% of the conductivity.", "The grains' walls are taken to scatter every phonon. The conductivity in grains includes 0.37 W/(m K) of tunnelling, which was calculated again with the walls' scattering added to the modes' widths. The values by axis within one grain include tunnelling.", "Tunnelling isn't calculated again for the mean values without four-phonon scattering and with one isotope of each element, but is held at 0.37 W/(m K).", "By the fitted force constants, the lowest optical mode at Γ is 69 cm⁻¹, with 44% of its kinetic energy on Dy, 33% on Na and 14% on O; and the lowest mode of the waves that double the cell, at q = (1/2, 0, 0), is 43 cm⁻¹, moving the atoms mostly along c, with 53% of its kinetic energy on Dy, 21% on O and 20% on Te. A mode can be low because its atoms are heavy, so these shares needn't show which atom is held most loosely.", "A separate calculation of its harmonic spectrum, by frozen waves, found no imaginary mode at its own wavevectors."]}, "run_times": {"this_property": ["Drawing of randomly displaced supercells: 4 s on 4 vCPUs (AMD EPYC).", "Our DFT code, r²SCAN single point, 74 runs: from 7 s (102 atoms, 2 k-points) to 60 s (170 atoms, 6 k-points) on 16 vCPUs, summing to 32 min.", "Our DFT code, r²SCAN DFPT permittivity and Born charges with their ground state (34 atoms, 24 k-points, 32-point k-mesh for the field's response in a reduced basis): 7.5 min on 16 vCPUs (Intel Xeon).", "phono3py and FourPhonon, phonon Boltzmann transport with three-phonon scattering and randomly sampled four-phonon processes, after a fit of force constants to given forces (34 atoms, 175 three-phonon q-points): 11 min on 16 vCPUs (AMD EPYC).", "Together these used 13 vCPU-hours."]}}